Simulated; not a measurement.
{"formula": "KLi2NbSe4", "space_group": "I-42m", "property": "effective masses", "method": {"name": "r²SCAN+rVV10 without spin–orbit coupling or phonons, as the bare bands' conductivity masses, averaged over each edge's carriers at 300 K", "program": "The DFT code and BoltzTraP2 26.3.1", "known_error": "In our tests against HSE06 with spin–orbit coupling, r²SCAN's mean masses were 8% off for the electrons of 12 semiconductors and 13% off for the holes of nine, which were mostly too light."}, "notes": ["A carrier's mass is the harmonic mean over directions.", "The distance to the next band is the least at one k-point, among the states within 0.1 eV of the edge.", "Coordinates of k are in the reciprocal axes of the conventional cell.", "The remaining notes are on the crystal's structure and ground state.", "The gap in r²SCAN+rVV10 is typically 20 to 30% too narrow, by our tests."], "values": {"electron_mass_mₑ": 1.5, "electron_masses_by_direction_mₑ": {"in the ab plane": 2.3, "along c": 0.87}, "electron_density_of_states_mass_mₑ": 1.6, "effective_density_of_conduction_states_at_300_K_per_cm3": 5e+19, "conduction_bottom_at": "zone-boundary point k = (0, 0, 1)", "distance_to_the_next_conduction_band_eV": 0.05, "hole_mass_mₑ": 1.4, "hole_masses_by_direction_mₑ": {"in the ab plane": 1.8, "along c": 0.92}, "hole_density_of_states_mass_mₑ": 1.4, "effective_density_of_valence_states_at_300_K_per_cm3": 4.1e+19, "valence_top_at": "zone-boundary point k = (0, 0, 1)", "distance_to_the_next_valence_band_eV": 0.07}, "structure": {"cell": {"a": 7.007, "c": 8.65}, "sites": [["K", "2a", 0, 0, 0], ["Li", "4d", 0, 0.5, 0.25], ["Nb", "2b", 0, 0, 0.5], ["Se", "8i", 0.1987, 0.1987, 0.3402]], "relaxed_in": "r²SCAN+rVV10", "starting_structure": "a calculated one from the Alexandria database"}, "ground_state": {"method": "r²SCAN+rVV10", "program": "dft", "energy_above_hull_meV_per_atom": 47, "magnetic_order": "none"}, "run_times": {"this_property": ["r²SCAN+rVV10 single point with band energies (8 atoms, 75 k-points, bands at 40 k-points): 15 s on 4 vCPUs (Intel Xeon).", "r²SCAN+rVV10 single point with band energies, 4 runs (8 atoms, 75 k-points): from 11 s (bands at 241 k-points) to 21 s (bands at 320 k-points) on 16 vCPUs (Intel Xeon), summing to 64 s.", "BoltzTraP2, band interpolation and Boltzmann transport (8 atoms, 5 bands, 426 irreducible k-points): 9 s on 4 vCPUs (Intel Xeon).", "Together these used 19 vCPU-minutes."]}}